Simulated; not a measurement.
{"formula": "Sr2Mg2Sb3", "space_group": "C2/m", "property": "refractive index and optical absorption", "method": {"name": "r²SCAN+rVV10 by independent particles, moved to HSE06's gap, without excitons, local fields, phonons or spin–orbit coupling", "program": "dft", "known_error": "In our tests on 54 crystals with direct gaps over 1.2 eV, it missed the refractive index measured below the gap by 3% on average, while Abbe numbers were about a quarter too high, and absorption near the edge was often only half the measured."}, "notes": ["If p, d or f levels of Sb form a band edge, spin–orbit coupling mixes them, which can brighten a weak or forbidden transition, though not one that parity forbids, and can shrink the spread between polarisations.", "Coordinates of k are in the reciprocal axes of the conventional cell.", "The remaining notes are on the crystal's structure and ground state.", "Without spin–orbit coupling, a narrow gap in r²SCAN+rVV10 of a compound of Sb, Te, Hg or Tl can be too wide as well as too narrow."], "caution": "Some of these results are doubtful; see the notes after them.", "values": {"refractive_index_at_long_wavelengths": 3.11, "electronic_permittivity": 9.67, "refractive_index_at_589_nm": 3.47, "refractive_index_at_589_nm_by_polarisation": {"at 60° from a": 3.52, "along b": 3.44, "at 24° from c": 3.49}, "birefringence_at_long_wavelengths": 0.3, "birefringence_at_589_nm": 0.084, "abbe_number": null, "onset_of_direct_absorption_at_1_per_μm_eV": 1.27, "onset_above_band_gap_eV": 0.49, "onset_of_direct_absorption_at_10_per_μm_eV": 1.9, "direct_absorption_at_589_nm_per_μm": 11, "efficiency_of_an_ideal_solar_cell_0.5_μm_thick_by_direct_absorption_percent": 19.4}, "structure": {"cell": {"a": 17.389, "b": 4.718, "c": 13.083, "beta": 125.79}, "sites": [["Sr", "4i", 0.1091, 0, 0.4581], ["Sr", "4i", 0.233, 0, 0.832], ["Mg", "4i", 0.0859, 0, 0.1568], ["Mg", "4i", 0.4582, 0, 0.1834], ["Sb", "4i", 0.1197, 0, 0.9678], ["Sb", "4i", 0.3435, 0, 0.6894], ["Sb", "4i", 0.4179, 0, 0.3719]], "relaxed_in": "r²SCAN+rVV10", "starting_structure": "a calculated one from the Alexandria database"}, "ground_state": {"method": "r²SCAN+rVV10", "program": "dft", "energy_above_hull_meV_per_atom": 15, "magnetic_order": "none"}, "notes_on_the_results": {"notes": ["Every transition is moved up by 0.24 eV, which makes the least direct gap 0.88 eV, as in HSE06. The band gap in HSE06 is 0.78 eV, and without phonons nothing is absorbed between the two.", "The transition across r²SCAN+rVV10's least direct gap, at a point near k = (0.61, 0, −0.06), is weak: its Kane energy 2|p|²/m is 0.03 eV, as a mean over polarisations. The first transition at that point whose mean Kane energy is 1 eV or more lies 1.40 eV higher.", "Direct absorption that is under 1 per μm, but can still matter in a thick piece, begins at the least direct gap of 0.88 eV.", "Some polarisation reaches 1 per μm at 0.94 eV, and at 1.47 eV all of them do, a spread of 0.52 eV. The first polarisation lies along b and the last at 13° from c, 90° apart. In between, the strongest absorption falls back to 1.9 per μm, at 1.24 eV.", "Up to 8 eV, the mean ε₂, smoothed, has a peak of 18 at 4.1 eV.", "Light of 589 nm lies above the direct gap, so the index there is the real part of a complex one, which we haven't tested and which can change fast with the wavelength. The mean index rises by 0.3483 from 656 to 486 nm, for an Abbe number of 7.1, which doesn't count, since the crystal absorbs at or near those wavelengths.", "Sunlight (AM1.5G) offers 55.6 mA/cm² above the band gap of 0.78 eV, of which a film 500 nm thick on a mirror, with no reflection at its front, absorbs 42.7 by direct transitions. With only the radiative loss of a perfect absorber with that gap, a film's efficiency would be 19.4%.", "Spin–orbit coupling, which is left out, narrows the least direct gap by 0.05 eV, and may move the onsets by as much.", "The onsets share the error of HSE06's gap. In our tests on 27 semiconductors to which it gave under 1 eV, HSE06 missed the measured gap by 0.2 eV on average."]}, "run_times": {"this_property": ["HSE06 single point with band energies (14 atoms, 40 k-points, bands at 4 k-points): 30 s on 32 vCPUs (AMD EPYC).", "r²SCAN+rVV10 single point with independent-particle optics, 2 runs (14 atoms, 80 k-points): 21 s (1 k-point for the optics, 43 empty bands) and 7.3 min (96 empty bands) on 16 vCPUs (AMD EPYC).", "Together these used 2.3 vCPU-hours."]}}